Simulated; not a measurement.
{"material": "CuAu(101) on Ni₂Si(210) (Co₂Si structure)", "family": "metal films on silicides and a germanide", "design": {"metal": "CuAu(101)", "substrate": "Ni2Si(210)"}, "interface": "CuAu(101) on Ni₂Si(210) (Co₂Si structure)", "metal_structure": "L1₀", "model": "A clean film on a clean face, at 0 K. It is strained to a common cell with at least six of its atoms to a layer, and never to a smaller one or a multiple of that, even where the two lattices match, so it usually meets the face at many different sites. The work of adhesion is the work to part them, or twice the metal's surface energy if that is less. The contact angle follows from it by the Young–Dupré equation.", "method": "r²SCAN+rVV10 with PAW at 450 eV, in the DFT code. The learned potential PET-MAD searched for the face's reconstruction and the film's placing, and DFT relaxed the lowest that it found, with the ceramic's lower half held and the film's outer layers rigid. There is no dipole correction. The metal's surface energy is for the film's own strain, by r²SCAN+rVV10, with its own PAW datasets and a smooth cutoff centred on 450 eV. The crystal was strained in the plane as the film is, and its planes' spacing was relaxed. A slab of eight such planes, with one cell in the plane and so no room to reconstruct, was relaxed along its normal, and counted from that crystal. Left free, its planes had moved sideways by under 0.5 Å. With no strain that method gives 1.44 J/m², against 1.41 at 450 eV in the DFT code. Left free, that unstrained slab's planes slide by 1.1 Å, and it gives 1.40 J/m². Each material's crystal, the ceramic's surface energy and an insulator's band edges were calculated once beforehand, and aren't among this design's timed runs. The crystals and edges are from the DFT code, and a surface energy whose method isn't given above is from the DFT code.", "check_against_measurements": {"summary": "No measurement of wetting was found for these crystals, so the values are unchecked. On insulating oxides and halides, the same method's changes were 0.73 J/m² off, against 0.84 for predicting none.", "properties": {}}, "warnings": ["The film is perfectly ordered, and none of its elements is let gather at a face. Its contact angle is only formal."], "caution": "Some of these results are doubtful; see the notes after them.", "work_of_adhesion_J_per_m2": 2.88, "work_to_part_J_per_m2": 2.88, "work_to_part_before_sides_relax_J_per_m2": 3.11, "work_to_part_by_PET_MAD_J_per_m2": 2.31, "given_back_as_sides_relax_J_per_m2": {"film": 0.18, "ceramic": 0.06}, "contact_angle_degrees": 27, "metal_surface_energy_J_per_m2": 1.52, "ceramic_surface_energy_mean_of_both_faces_J_per_m2": 2.19, "first_layer_above_highest_ceramic_atom_angstrom": 1.84, "first_layer_to_nearest_ceramic_atom": {"Au–Si": {"least_angstrom": 2.45, "mean_angstrom": 2.77, "film_atoms": 9, "film_atoms_near_the_least": 6, "near_means_within_angstrom": 0.35}, "Au–Ni": {"least_angstrom": 2.47, "mean_angstrom": 2.62, "film_atoms": 9, "film_atoms_near_the_least": 9, "near_means_within_angstrom": 0.35}, "Cu–Si": {"least_angstrom": 2.35, "mean_angstrom": 2.64, "film_atoms": 9, "film_atoms_near_the_least": 6, "near_means_within_angstrom": 0.35}, "Cu–Ni": {"least_angstrom": 2.35, "mean_angstrom": 2.5, "film_atoms": 9, "film_atoms_near_the_least": 9, "near_means_within_angstrom": 0.35}}, "in_the_top_angstrom_of_a_cell_of_the_bare_face": "4 Si and 8 Ni", "area_angstrom2": 124.1, "film_principal_strains": [0.039, 0.0283], "angle_as_laid_between_film_shortest_in_plane_bond_and_face_shortest_repeat_degrees": 32.4, "k_mesh": [3, 2, 1], "crystals": ["Ni₂Si is indexed in Pnma, with a = 4.908 Å, b = 3.693 Å, c = 6.997 Å, as DFT relaxed it. It started from the Crystallography Open Database's entry 2310985, which PET-MAD relaxed first.", "CuAu is indexed in P4/mmm, with a = 2.845 Å, c = 3.533 Å, as DFT relaxed it. It started from the Crystallography Open Database's entry 9004223, which PET-MAD relaxed first."], "structure_relaxed_by_PET_MAD": {"cell_angstrom": [[-8.869, 0.0, 0.0], [0.0, -13.993, 0.0], [0.0, 0.0, 28.385]], "elements": ["Si", "Si", "Si", "Si", "Ni", "Ni", "Ni", "Ni", "Ni", "Ni", "Ni", "Ni", "Ni", "Ni", "Ni", "Ni", "Ni", "Ni", "Ni", "Ni", "Si", "Si", "Si", "Si", "Si", "Si", "Si", "Si", "Ni", "Ni", "Ni", "Ni", "Ni", "Ni", "Ni", "Ni", "Ni", "Ni", "Ni", "Ni", "Ni", "Ni", "Ni", "Ni", "Si", "Si", "Si", "Si", "Si", "Si", "Si", "Si", "Ni", "Ni", "Ni", "Ni", "Ni", "Ni", "Ni", "Ni", "Ni", "Ni", "Ni", "Ni", "Ni", "Ni", "Ni", "Ni", "Si", "Si", "Si", "Si", "Si", "Si", "Si", "Si", "Ni", "Ni", "Ni", "Ni", "Ni", "Ni", "Ni", "Ni", "Ni", "Ni", "Ni", "Ni", "Ni", "Ni", "Ni", "Ni", "Si", "Si", "Si", "Si", "Si", "Si", "Si", "Si", "Ni", "Ni", "Ni", "Ni", "Ni", "Ni", "Ni", "Ni", "Ni", "Ni", "Ni", "Ni", "Ni", "Ni", "Ni", "Ni", "Si", "Si", "Si", "Si", "Cu", "Cu", "Cu", "Cu", "Cu", "Cu", "Cu", "Cu", "Cu", "Au", "Au", "Au", "Au", "Au", "Au", "Au", "Au", "Au", "Cu", "Cu", "Cu", "Cu", "Cu", "Cu", "Cu", "Cu", "Cu", "Au", "Au", "Au", "Au", "Au", "Au", "Au", "Au", "Au", "Cu", "Cu", "Cu", "Cu", "Cu", "Cu", "Cu", "Cu", "Cu", "Au", "Au", "Au", "Au", "Au", "Au", "Au", "Au", "Au", "Cu", "Cu", "Cu", "Cu", "Cu", "Cu", "Cu", "Cu", "Cu", "Au", "Au", "Au", "Au", "Au", "Au", "Au", "Au", "Au"], "positions_angstrom": [[-1.596, -2.66, 5.5], [-1.596, -9.656, 5.5], [-6.028, -0.834, 5.505], [-6.028, -7.83, 5.505], [-3.772, -1.402, 5.677], [-3.772, -8.399, 5.677], [-8.207, -2.094, 5.678], [-8.207, -9.091, 5.678], [-5.788, -3.06, 5.796], [-5.788, -10.057, 5.796], [-1.353, -0.432, 5.795], [-1.353, -7.429, 5.795], [-3.391, -3.896, 6.119], [-3.391, -10.893, 6.119], [-7.825, -6.596, 6.119], [-7.825, -13.593, 6.119], [-5.504, -5.605, 6.186], [-5.504, -12.601, 6.186], [-1.068, -4.884, 6.185], [-1.068, -11.881, 6.185], [-3.207, -6.155, 6.126], [-3.207, -13.152, 6.126], [-7.64, -4.338, 6.125], [-7.64, -11.335, 6.125], [-4.586, -2.676, 7.607], [-4.586, -9.673, 7.607], [-0.152, -0.822, 7.606], [-0.152, -7.818, 7.606], [-2.364, -2.039, 7.647], [-2.364, -9.035, 7.647], [-6.799, -1.458, 7.648], [-6.799, -8.455, 7.648], [-0.03, -3.11, 7.784], [-0.03, -10.106, 7.784], [-4.464, -0.388, 7.783], [-4.464, -7.385, 7.783], [-6.468, -3.942, 8.124], [-6.468, -10.939, 8.124], [-2.033, -6.552, 8.124], [-2.033, -13.548, 8.124], [-8.604, -5.551, 8.273], [-8.604, -12.548, 8.273], [-4.169, -4.944, 8.274], [-4.169, -11.94, 8.274], [-6.369, -6.212, 8.234], [-6.369, -13.209, 8.234], [-1.935, -4.281, 8.233], [-1.935, -11.278, 8.233], [-7.666, -2.701, 9.642], [-7.666, -9.698, 9.642], [-3.232, -0.797, 9.642], [-3.232, -7.794, 9.642], [-5.446, -2.051, 9.647], [-5.446, -9.048, 9.647], [-1.012, -1.447, 9.647], [-1.012, -8.444, 9.647], [-3.131, -3.079, 9.795], [-3.131, -10.076, 9.795], [-7.565, -0.419, 9.795], [-7.565, -7.416, 9.795], [-0.7, -3.908, 10.177], [-0.692, -10.914, 10.158], [-5.126, -6.581, 10.16], [-5.129, -13.578, 10.174], [-2.824, -5.524, 10.288], [-2.822, -12.532, 10.3], [-7.27, -4.962, 10.292], [-7.25, -11.962, 10.306], [-0.619, -6.213, 10.278], [-0.596, -13.209, 10.294], [-5.05, -4.284, 10.275], [-5.038, -11.277, 10.296], [-6.31, -0.776, 11.779], [-6.31, -7.782, 11.744], [-1.886, -2.716, 11.786], [-1.865, -9.706, 11.757], [-4.103, -1.473, 11.705], [-4.077, -8.492, 11.652], [-8.547, -2.016, 11.708], [-8.506, -9.012, 11.646], [-6.264, -3.064, 11.804], [-6.209, -10.054, 11.871], [-1.808, -0.436, 11.826], [-1.794, -7.433, 11.859], [-3.806, -3.902, 12.19], [-3.772, -10.886, 12.19], [-8.236, -6.607, 12.161], [-8.223, -13.585, 12.227], [-1.504, -4.977, 12.312], [-1.451, -11.986, 12.293], [-5.928, -5.512, 12.288], [-5.911, -12.511, 12.334], [-3.718, -6.205, 12.287], [-3.712, -13.203, 12.33], [-8.175, -4.284, 12.319], [-8.102, -11.292, 12.338], [-0.617, -0.809, 13.789], [-0.641, -7.794, 13.897], [-5.064, -2.683, 13.756], [-5.05, -9.692, 13.89], [-7.219, -1.462, 13.817], [-7.241, -8.485, 13.801], [-2.787, -2.026, 13.848], [-2.806, -8.976, 13.83], [-0.435, -3.066, 13.962], [-0.469, -10.029, 13.735], [-4.856, -0.423, 13.93], [-4.921, -7.45, 13.749], [-6.908, -3.974, 14.151], [-6.919, -10.968, 14.259], [-2.528, -6.506, 14.196], [-2.451, -13.484, 14.174], [-4.599, -4.958, 14.31], [-4.505, -11.902, 14.28], [-0.087, -5.604, 14.234], [-0.141, -12.508, 14.393], [-2.349, -4.242, 14.342], [-2.283, -11.219, 14.313], [-6.748, -6.275, 14.336], [-6.739, -13.203, 14.394], [-13.277, -7.535, 16.112], [-13.519, -2.986, 16.11], [-13.771, -12.496, 16.52], [-10.721, -7.873, 16.205], [-10.645, -2.773, 16.169], [-10.73, -12.336, 16.389], [-8.151, -7.429, 15.992], [-7.85, -2.81, 16.117], [-7.586, -12.22, 16.411], [-12.348, -10.103, 16.247], [-12.063, -5.25, 16.496], [-12.199, -14.643, 16.295], [-9.134, -10.053, 16.286], [-9.208, -4.955, 16.61], [-9.199, -14.478, 16.32], [-15.191, -9.353, 16.292], [-15.136, -5.103, 16.479], [-15.117, -14.754, 16.31], [-13.646, -9.49, 18.482], [-13.625, -4.903, 18.584], [-13.669, -14.201, 18.516], [-10.7, -9.526, 18.408], [-10.71, -4.878, 18.66], [-10.718, -14.185, 18.5], [-7.773, -9.501, 18.496], [-7.693, -4.916, 18.646], [-7.69, -14.171, 18.5], [-12.154, -7.223, 18.492], [-12.172, -2.528, 18.446], [-12.176, -11.811, 18.532], [-9.218, -7.21, 18.425], [-9.205, -2.477, 18.457], [-9.211, -11.838, 18.519], [-15.123, -7.224, 18.379], [-15.117, -2.569, 18.438], [-15.13, -11.716, 18.563], [-13.644, -6.684, 20.669], [-13.644, -2.019, 20.669], [-13.644, -11.348, 20.669], [-10.688, -6.684, 20.669], [-10.688, -2.019, 20.669], [-10.688, -11.348, 20.669], [-7.732, -6.684, 20.669], [-7.732, -2.019, 20.669], [-7.732, -11.348, 20.669], [-12.166, -9.016, 20.669], [-12.166, -4.351, 20.669], [-12.166, -13.68, 20.669], [-9.21, -9.016, 20.669], [-9.21, -4.351, 20.669], [-9.21, -13.68, 20.669], [-15.122, -9.016, 20.669], [-15.122, -4.351, 20.669], [-15.122, -13.68, 20.669], [-13.644, -8.519, 22.885], [-13.644, -3.854, 22.885], [-13.644, -13.183, 22.885], [-10.688, -8.519, 22.885], [-10.688, -3.854, 22.885], [-10.688, -13.183, 22.885], [-7.732, -8.519, 22.885], [-7.732, -3.854, 22.885], [-7.732, -13.183, 22.885], [-12.166, -6.186, 22.885], [-12.166, -1.522, 22.885], [-12.166, -10.851, 22.885], [-9.21, -6.186, 22.885], [-9.21, -1.522, 22.885], [-9.21, -10.851, 22.885], [-15.122, -6.186, 22.885], [-15.122, -1.522, 22.885], [-15.122, -10.851, 22.885]]}, "structure_relaxed_by_DFT": {"cell_angstrom": [[-8.869, 0.0, 0.0], [0.0, -13.993, 0.0], [0.0, 0.0, 28.385]], "elements": ["Si", "Si", "Si", "Si", "Ni", "Ni", "Ni", "Ni", "Ni", "Ni", "Ni", "Ni", "Ni", "Ni", "Ni", "Ni", "Ni", "Ni", "Ni", "Ni", "Si", "Si", "Si", "Si", "Si", "Si", "Si", "Si", "Ni", "Ni", "Ni", "Ni", "Ni", "Ni", "Ni", "Ni", "Ni", "Ni", "Ni", "Ni", "Ni", "Ni", "Ni", "Ni", "Si", "Si", "Si", "Si", "Si", "Si", "Si", "Si", "Ni", "Ni", "Ni", "Ni", "Ni", "Ni", "Ni", "Ni", "Ni", "Ni", "Ni", "Ni", "Ni", "Ni", "Ni", "Ni", "Si", "Si", "Si", "Si", "Si", "Si", "Si", "Si", "Ni", "Ni", "Ni", "Ni", "Ni", "Ni", "Ni", "Ni", "Ni", "Ni", "Ni", "Ni", "Ni", "Ni", "Ni", "Ni", "Si", "Si", "Si", "Si", "Si", "Si", "Si", "Si", "Ni", "Ni", "Ni", "Ni", "Ni", "Ni", "Ni", "Ni", "Ni", "Ni", "Ni", "Ni", "Ni", "Ni", "Ni", "Ni", "Si", "Si", "Si", "Si", "Cu", "Cu", "Cu", "Cu", "Cu", "Cu", "Cu", "Cu", "Cu", "Au", "Au", "Au", "Au", "Au", "Au", "Au", "Au", "Au", "Cu", "Cu", "Cu", "Cu", "Cu", "Cu", "Cu", "Cu", "Cu", "Au", "Au", "Au", "Au", "Au", "Au", "Au", "Au", "Au", "Cu", "Cu", "Cu", "Cu", "Cu", "Cu", "Cu", "Cu", "Cu", "Au", "Au", "Au", "Au", "Au", "Au", "Au", "Au", "Au", "Cu", "Cu", "Cu", "Cu", "Cu", "Cu", "Cu", "Cu", "Cu", "Au", "Au", "Au", "Au", "Au", "Au", "Au", "Au", "Au"], "positions_angstrom": [[-1.596, -2.66, 5.5], [-1.596, -9.656, 5.5], [-6.028, -0.834, 5.505], [-6.028, -7.83, 5.505], [-3.772, -1.402, 5.677], [-3.772, -8.399, 5.677], [-8.207, -2.094, 5.678], [-8.207, -9.091, 5.678], [-5.788, -3.06, 5.796], [-5.788, -10.057, 5.796], [-1.353, -0.432, 5.795], [-1.353, -7.429, 5.795], [-3.391, -3.896, 6.119], [-3.391, -10.893, 6.119], [-7.825, -6.596, 6.119], [-7.825, -13.593, 6.119], [-5.504, -5.605, 6.186], [-5.504, -12.601, 6.186], [-1.068, -4.884, 6.185], [-1.068, -11.881, 6.185], [-3.207, -6.155, 6.126], [-3.207, -13.152, 6.126], [-7.64, -4.338, 6.125], [-7.64, -11.335, 6.125], [-4.586, -2.676, 7.607], [-4.586, -9.673, 7.607], [-0.152, -0.822, 7.606], [-0.152, -7.818, 7.606], [-2.364, -2.039, 7.647], [-2.364, -9.035, 7.647], [-6.799, -1.458, 7.648], [-6.799, -8.455, 7.648], [-0.03, -3.11, 7.784], [-0.03, -10.106, 7.784], [-4.464, -0.388, 7.783], [-4.464, -7.385, 7.783], [-6.468, -3.942, 8.124], [-6.468, -10.939, 8.124], [-2.033, -6.552, 8.124], [-2.033, -13.548, 8.124], [-8.604, -5.551, 8.273], [-8.604, -12.548, 8.273], [-4.169, -4.944, 8.274], [-4.169, -11.94, 8.274], [-6.369, -6.212, 8.234], [-6.369, -13.209, 8.234], [-1.935, -4.281, 8.233], [-1.935, -11.278, 8.233], [-7.666, -2.701, 9.642], [-7.666, -9.698, 9.642], [-3.232, -0.797, 9.642], [-3.232, -7.794, 9.642], [-5.446, -2.051, 9.647], [-5.446, -9.048, 9.647], [-1.012, -1.447, 9.647], [-1.012, -8.444, 9.647], [-3.131, -3.079, 9.795], [-3.131, -10.076, 9.795], [-7.565, -0.419, 9.795], [-7.565, -7.416, 9.795], [-0.689, -3.917, 10.158], [-0.687, -10.919, 10.134], [-5.119, -6.576, 10.139], [-5.121, -13.567, 10.155], [-2.802, -5.55, 10.291], [-2.805, -12.554, 10.297], [-7.248, -4.942, 10.284], [-7.234, -11.936, 10.312], [-0.583, -6.205, 10.304], [-0.566, -13.2, 10.315], [-5.016, -4.294, 10.296], [-5.006, -11.286, 10.318], [-6.312, -0.795, 11.715], [-6.304, -7.804, 11.708], [-1.884, -2.688, 11.718], [-1.858, -9.686, 11.72], [-4.087, -1.416, 11.698], [-4.059, -8.449, 11.648], [-8.524, -2.063, 11.701], [-8.488, -9.054, 11.645], [-6.237, -3.077, 11.801], [-6.194, -10.068, 11.863], [-1.781, -0.42, 11.831], [-1.773, -7.42, 11.859], [-3.775, -3.876, 12.166], [-3.743, -10.862, 12.162], [-8.207, -6.632, 12.146], [-8.195, -13.603, 12.204], [-1.464, -4.939, 12.312], [-1.406, -11.95, 12.275], [-5.892, -5.544, 12.272], [-5.867, -12.549, 12.336], [-3.654, -6.161, 12.333], [-3.645, -13.16, 12.37], [-8.108, -4.33, 12.343], [-8.04, -11.331, 12.391], [-0.58, -0.844, 13.767], [-0.633, -7.805, 13.86], [-5.033, -2.651, 13.708], [-5.04, -9.668, 13.839], [-7.172, -1.42, 13.766], [-7.214, -8.441, 13.776], [-2.75, -2.053, 13.789], [-2.784, -9.01, 13.8], [-0.406, -3.095, 13.91], [-0.435, -10.035, 13.72], [-4.81, -0.399, 13.925], [-4.892, -7.43, 13.718], [-6.855, -3.934, 14.149], [-6.883, -10.943, 14.28], [-2.492, -6.521, 14.222], [-2.38, -13.51, 14.175], [-4.559, -4.923, 14.28], [-4.436, -11.851, 14.258], [-0.023, -5.64, 14.216], [-0.08, -12.542, 14.354], [-2.301, -4.26, 14.346], [-2.212, -11.243, 14.317], [-6.671, -6.237, 14.352], [-6.659, -13.168, 14.415], [-13.257, -7.52, 16.05], [-13.549, -2.971, 16.061], [-13.803, -12.505, 16.457], [-10.691, -7.935, 16.158], [-10.637, -2.752, 16.102], [-10.724, -12.347, 16.358], [-8.118, -7.427, 15.948], [-7.896, -2.784, 16.032], [-7.586, -12.258, 16.386], [-12.342, -10.108, 16.192], [-12.067, -5.22, 16.468], [-12.218, -14.647, 16.242], [-9.091, -10.087, 16.246], [-9.21, -4.949, 16.568], [-9.224, -14.462, 16.296], [-15.165, -9.357, 16.256], [-15.148, -5.041, 16.46], [-15.14, -14.772, 16.271], [-13.633, -9.514, 18.425], [-13.626, -4.948, 18.532], [-13.688, -14.25, 18.449], [-10.697, -9.552, 18.339], [-10.713, -4.923, 18.601], [-10.736, -14.208, 18.442], [-7.772, -9.523, 18.445], [-7.702, -5.004, 18.604], [-7.684, -14.213, 18.442], [-12.152, -7.247, 18.406], [-12.173, -2.548, 18.364], [-12.19, -11.83, 18.449], [-9.224, -7.234, 18.337], [-9.212, -2.507, 18.375], [-9.214, -11.859, 18.45], [-15.116, -7.254, 18.273], [-15.136, -2.634, 18.34], [-15.131, -11.734, 18.489], [-13.65, -6.676, 20.571], [-13.65, -2.011, 20.571], [-13.65, -11.34, 20.571], [-10.694, -6.676, 20.571], [-10.694, -2.011, 20.571], [-10.694, -11.34, 20.571], [-7.737, -6.676, 20.571], [-7.737, -2.011, 20.571], [-7.737, -11.34, 20.571], [-12.172, -9.008, 20.571], [-12.172, -4.343, 20.571], [-12.172, -13.672, 20.571], [-9.215, -9.008, 20.571], [-9.215, -4.343, 20.571], [-9.215, -13.672, 20.571], [-15.128, -9.008, 20.571], [-15.128, -4.343, 20.571], [-15.128, -13.672, 20.571], [-13.65, -8.511, 22.787], [-13.65, -3.846, 22.787], [-13.65, -13.175, 22.787], [-10.694, -8.511, 22.787], [-10.694, -3.846, 22.787], [-10.694, -13.175, 22.787], [-7.737, -8.511, 22.787], [-7.737, -3.846, 22.787], [-7.737, -13.175, 22.787], [-12.172, -6.179, 22.787], [-12.172, -1.514, 22.787], [-12.172, -10.843, 22.787], [-9.215, -6.179, 22.787], [-9.215, -1.514, 22.787], [-9.215, -10.843, 22.787], [-15.128, -6.179, 22.787], [-15.128, -1.514, 22.787], [-15.128, -10.843, 22.787]]}, "notes_on_the_results": {"warnings": ["To fit the cell, the film's area is enlarged by over 5%. The metal's surface energy is that strained film's. The comparison with measurements used unstrained ones, so it doesn't test this one.", "The work to part, the contact angle and any cap on the work of adhesion are the strained film's too. A thick film or a drop would shed the strain, and its values would need a less strained cell."]}, "run_times": ["search of a film's placings with PET-MAD (192 atoms): 295 s on 16 vCPUs (AMD EPYC).", "r²SCAN+rVV10 relaxation of a slab, 5 runs (72 to 192 atoms): 191 to 683 s each on 16 vCPUs (AMD EPYC, Intel Xeon).", "r²SCAN+rVV10 relaxation of a metal's crystal and slab, 4 runs (16 atoms): 35 to 53 s each on 16 vCPUs (AMD EPYC, Intel Xeon)."]}